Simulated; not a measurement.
{"formula": "Ga4Sb3As", "space_group": "P-43m", "property": "surface energy and band edges", "of": {"face": "(2 1 0)", "terminations": ["Ga, with half a plane of Sb at 0.60 Å and Ga at 1.20 Å beneath it as cut", "half a plane of Sb, with Ga at 0.69 Å beneath it as cut"]}, "method": {"name": "r²SCAN+rVV10 on a slab", "program": "dft"}, "notes": ["The cut isn't flat, but goes round some atoms.", "The cut breaks 8.7 Ga–Sb (2.63 Å) and 1.2 Ga–As (2.50 Å) bonds per nm², for the two new faces together.", "The slab's two sides differ, so its energy and stress are their means, and any pair of numbers is in the order of the terminations.", "The slab is bare and stoichiometric. A learned potential (PET-OMat) chose its cut.", "The values leave out spin–orbit coupling.", "The remaining notes are on the crystal's structure and ground state.", "With spin–orbit coupling a gap in r²SCAN+rVV10 is usually too narrow, so it needn't be nearer the real one than the gap without."], "caution": "Some of these results are doubtful; see the notes after them.", "values": {"mean_surface_energy_J_per_m2": null, "ionisation_energy_eV": null, "electron_affinity_eV": null}, "structure": {"cell": {"a": 5.993}, "sites": [["Ga", "4e", 0.241, 0.241, 0.241], ["Sb", "3c", 0, 0.5, 0.5], ["As", "1a", 0, 0, 0]], "relaxed_in": "r²SCAN+rVV10", "starting_structure": "an ordered model of a disordered alloy, made by putting other elements into a structure from the Materials Project or the Crystallography Open Database and relaxing it with the learned potential PET-OMat", "slab": {"atoms": 48, "thickness_A": 16.1, "surface_cell": {"a": 5.99, "b": 13.4, "gamma": 90.0}}}, "ground_state": {"method": "r²SCAN+rVV10", "program": "dft", "energy_above_hull_meV_per_atom": 24, "magnetic_order": "none"}, "notes_on_the_results": {"notes": ["As cut, the slab seems to have an electric field inside, from a polar cut or from charge that passes between its sides, and it wasn't relaxed. Another termination of this face needn't have one. Such a field tilts a slab's levels, and makes its energy depend on its thickness. So its figures are unreliable, and none is given as a value.", "The remaining notes are on the crystal's structure and ground state.", "In r²SCAN+rVV10, a gap as narrow as this crystal's is often half the real one, or less."], "on_the_method": {"known_error": "None applies, since it gives no value."}}, "run_times": {"this_property": ["The learned potential PET-OMat, first guess at the structure, which DFT may not use (8 atoms): 16 s on 4 vCPUs (Intel Xeon).", "The learned potential PET-OMat, screening and relaxations of candidate slabs, 4 runs (at most 128 atoms): from 58 s (1 face) to 2.8 min (9 faces) on 16 vCPUs, summing to 5.8 min.", "r²SCAN+rVV10 single point, 26 runs: from 15 s (32 atoms, 6 k-points, cell with vacuum) to 4.1 min (80 atoms, 28 k-points, cell with vacuum) on 16 vCPUs, summing to 33 min.", "r²SCAN+rVV10 single point, 9 runs: from 12 s (8 atoms, 160 k-points) to 93 s (8 atoms, 1,120 k-points) on 4 vCPUs (AMD EPYC), summing to 6.2 min.", "r²SCAN+rVV10 relaxation in a fixed cell, 10 runs (cell with vacuum): from 29 s (24 atoms, 12 k-points, 4 steps) to 6.1 min (64 atoms, 4 k-points, 32 steps) on 16 vCPUs (AMD EPYC), summing to 21 min.", "r²SCAN+rVV10 single point with band energies, 5 runs (cell with vacuum): from 78 s (40 atoms, 20 k-points, bands at 22 k-points) to 4.6 min (96 atoms, 9 k-points, bands at 12 k-points) on 16 vCPUs (AMD EPYC), summing to 13 min.", "r²SCAN+rVV10 single point with band energies (8 atoms, 5×5×5 k-mesh, bands at 1 k-point): 7 s on 4 vCPUs (AMD EPYC).", "HSE06 single point with band energies, 2 runs (8 atoms, 5×5×5 k-mesh): 42 s (bands at 2 k-points) and 42 s (bands at 3 k-points) on 16 vCPUs (AMD EPYC).", "HSE06 single point, 2 runs (6 k-points, cell with vacuum): 8.5 min (24 atoms) and 21 min (32 atoms) on 16 vCPUs (AMD EPYC).", "HSE06 single point, 3 runs (cell with vacuum): from 22 min (48 atoms, 6 k-points) to 2.2 h (64 atoms, 4 k-points) on 32 vCPUs, summing to 3.0 h.", "Together these used 124 vCPU-hours.", "These runs were for 8 cuts of its faces together."]}}